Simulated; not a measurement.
{"material": "amorphous Ti₃₇Hf₃₆Al₂₇ oxide", "family": "amorphous high-κ oxides", "design": {"base": "Hf", "second": "Al", "second_percent": 27, "third": "Ti", "third_percent": 37, "fourth": null, "fourth_percent": 0, "nitrogen": 0}, "nominal_atomic_percent": {"Al": 9.42, "Hf": 12.57, "O": 65.1, "Ti": 12.91}, "method": "One cell of this glass, which learned potentials quenched from the melt and DFT then relaxed. One cell's values scatter about the glass's. Springs kept the hot anions from pairing. So fast a quench leaves more disorder than a real glass has, and the composition may really crystallise or unmix. VASP then calculated the cells in r²SCAN+rVV10 at one k-point, without spin. A cell counts as relaxed if no force is over 0.15 eV/Å. A learned potential proposes how the ions follow a strain or a field, and directions in which it slides are pinned. That can leave one cell's modulus a fifth too high. The moduli are Voigt's averages, an upper bound. Neighbours are counted within 1.32 times the cation's usual distance to its three nearest anions, and their means are over the cations. The mean bond length averages each kind of bond's median. The formation energy is from the elements' crystals and molecules, whose runs had their own cutoff and k-meshes, with no correction. The electrons' responses are plain r²SCAN's. The spectrum is of independent electrons on a finer mesh, with the empty bands raised by HSE06's shift. Tauc's line is fitted where α is 30,000 to 200,000 per cm, and no gap is given where it ends well below the cells' lowest transitions. The index is at 633 nm, from ε∞ in a finite field, with that spectrum's dispersion.", "check_against_measurements": {"summary": "Against measurements on dense films and bulk glasses of oxides and oxynitrides, this method's mean error, and its root-mean-square error in a change, were: density 1% low and 5% (45 cases); Young's modulus 18% low and 21% (29 cases); index 1% high and 3% (34 cases); dielectric constant κ 3% low and 37% (76 cases); Tauc gap 13% low and 23% (31 cases, and 1 with no value). Over amorphous materials of all sorts, they were 1% high and 2% for 50 bond lengths, and 1% high and 13% for 53 coordination numbers. No formation energy or thermal conductivity was compared.", "properties": {"density": {"bar": "met", "least_change_taken_as_resolved": "12%"}, "Young's modulus": {"bar": "missed, with an error in a change of 21% (23% among films), against a bar of 11% and 64% for predicting no change", "least_change_taken_as_resolved": "26%"}, "refractive index": {"bar": "missed, with an error in a change of 4.1% among films, against a bar of 3.5% and 19% for predicting no change", "least_change_taken_as_resolved": "7%"}, "dielectric constant κ": {"bar": "missed, with an error in a change of 37% (45% among films), against a bar of 15% and 90% for predicting no change", "least_change_taken_as_resolved": "57%"}, "Tauc gap": {"bar": "missed, with an error in a change of 23%, against a bar of 9% and 39% for predicting no change", "least_change_taken_as_resolved": "26%"}, "mean bond length": {"bar": "missed, with an error in a change of 2.7% among films, against a bar of 2% and 22% for predicting no change", "least_change_taken_as_resolved": "4%"}, "mean coordination number": {"bar": "missed, with an error in a change of 13% (15% among films), against a bar of 10% and 69% for predicting no change", "least_change_taken_as_resolved": "17%"}}}, "atoms_in_the_cell": {"Al": 10, "Hf": 13, "O": 67, "Ti": 13}, "density_g_per_cm3": 5.94, "youngs_modulus_gpa": 110.907, "mean_coordination": 5.583, "mean_bond_length_angstrom": 1.973, "formation_energy_ev_per_atom": -3.408, "static_dielectric_constant": 18.331, "refractive_index": 2.099, "tauc_gap_ev": 4.134, "bulk_modulus_gpa": 80.209, "shear_modulus_gpa": 43.68, "electronic_dielectric_constant": 4.233, "hse06_gap_between_levels_at_gamma_ev": 4.275, "failures": [], "structure_from_the_learned_potential": {"cubic_cell_side_angstrom": 10.697, "positions_angstrom": {"Al": [[5.451, 5.881, 4.059], [8.809, 0.085, 3.808], [9.872, 6.32, 6.163], [10.504, 1.305, 1.878], [6.209, 1.763, 4.576], [0.482, 0.535, 6.004], [0.888, 10.007, 3.572], [0.689, 4.493, 1.393], [0.925, 7.171, 2.345], [2.406, 3.452, 9.384]], "Hf": [[0.214, 8.612, 8.387], [2.691, 4.541, 4.061], [3.094, 8.725, 10.619], [8.517, 6.37, 3.203], [6.1, 9.446, 4.367], [0.234, 3.213, 7.287], [8.544, 6.675, 10.434], [8.17, 0.127, 7.091], [5.177, 10.59, 1.52], [5.005, 3.821, 6.934], [5.446, 6.27, 9.124], [6.924, 9.696, 9.867], [2.748, 1.977, 1.957]], "O": [[4.184, 6.811, 0.003], [3.026, 2.232, 10.605], [4.073, 3.139, 8.589], [1.141, 5.461, 2.815], [8.912, 4.563, 2.527], [6.91, 7.642, 9.488], [1.445, 2.054, 6.065], [5.16, 4.471, 10.545], [7.253, 10.257, 1.121], [9.235, 9.344, 7.663], [5.331, 7.534, 4.841], [1.038, 10.259, 7.386], [5.234, 7.862, 7.582], [7.552, 0.647, 5.109], [6.937, 3.174, 7.277], [1.958, 4.632, 0.052], [4.499, 10.011, 5.574], [4.507, 4.721, 5.067], [9.967, 10.219, 2.31], [7.903, 9.245, 3.428], [1.326, 2.113, 8.746], [8.112, 0.693, 9.079], [8.872, 8.851, 10.449], [1.265, 9.759, 9.835], [1.335, 0.649, 2.546], [4.801, 1.951, 1.588], [4.653, 9.007, 2.945], [1.321, 4.698, 8.391], [9.786, 1.42, 6.804], [7.154, 6.064, 4.69], [6.756, 3.143, 3.707], [7.239, 8.897, 6.039], [1.69, 8.439, 3.318], [10.163, 6.937, 9.262], [9.948, 1.526, 0.239], [9.952, 7.597, 2.11], [3.579, 6.394, 3.343], [6.245, 10.344, 7.917], [3.381, 0.735, 7.33], [3.212, 10.432, 1.08], [2.026, 7.331, 8.864], [1.738, 4.858, 5.837], [5.619, 0.882, 10.158], [5.178, 9.126, 0.064], [6.206, 5.466, 7.297], [9.302, 3.38, 8.71], [1.638, 7.33, 0.713], [9.626, 4.567, 6.517], [0.497, 7.201, 6.897], [5.695, 0.532, 3.442], [8.343, 6.582, 7.053], [2.947, 2.473, 4.01], [2.016, 10.557, 4.921], [7.68, 7.269, 1.5], [3.507, 9.646, 8.865], [4.938, 2.101, 5.735], [7.502, 5.24, 9.44], [5.81, 5.502, 2.365], [9.875, 6.718, 4.514], [7.442, 2.789, 0.584], [10.24, 10.391, 4.77], [10.249, 5.395, 0.392], [9.042, 1.701, 2.951], [2.887, 7.47, 5.81], [3.349, 4.073, 2.114], [0.808, 2.85, 1.852], [3.827, 5.572, 7.823]], "Ti": [[4.404, 5.356, 1.261], [2.263, 6.227, 7.056], [8.016, 4.592, 7.713], [4.929, 2.459, 10.466], [4.656, 9.663, 7.395], [7.909, 3.096, 2.376], [3.16, 1.162, 5.535], [8.653, 2.173, 9.99], [1.062, 6.105, 9.94], [8.696, 9.011, 1.586], [3.436, 8.03, 4.176], [6.72, 7.203, 6.352], [2.062, 0.35, 8.682]]}}, "structure_relaxed_by_dft": {"cubic_cell_side_angstrom": 10.62, "positions_angstrom": {"Al": [[5.346, 5.86, 4.069], [8.736, 0.062, 3.772], [9.805, 6.357, 6.078], [10.452, 1.244, 1.847], [6.132, 1.771, 4.483], [0.48, 0.52, 5.997], [0.843, 9.887, 3.602], [0.814, 4.409, 1.365], [0.848, 7.056, 2.345], [2.404, 3.421, 9.309]], "Hf": [[0.082, 8.606, 8.465], [2.637, 4.447, 4.064], [3.065, 8.633, 10.56], [8.315, 6.418, 3.182], [6.038, 9.378, 4.332], [0.287, 3.261, 7.143], [8.568, 6.533, 10.46], [8.086, 0.23, 7.002], [5.192, 10.517, 1.437], [5.002, 3.792, 6.882], [5.454, 6.21, 9.121], [6.926, 9.592, 9.703], [2.75, 1.871, 1.926]], "O": [[4.16, 6.764, 0.034], [2.99, 2.132, 10.479], [4.071, 3.139, 8.537], [1.119, 5.362, 2.825], [8.744, 4.645, 2.438], [6.958, 7.54, 9.421], [1.451, 2.037, 5.97], [5.158, 4.454, 10.5], [7.261, 10.191, 1.03], [9.058, 9.343, 7.674], [5.256, 7.5, 4.857], [0.962, 10.202, 7.429], [5.205, 7.837, 7.598], [7.463, 0.654, 5.01], [6.939, 3.146, 7.177], [2.079, 4.6, 0.06], [4.442, 9.978, 5.53], [4.45, 4.663, 5.057], [9.911, 10.074, 2.329], [7.83, 9.136, 3.377], [1.299, 2.147, 8.637], [8.023, 0.772, 8.987], [8.934, 8.787, 10.303], [1.229, 9.708, 9.865], [1.33, 0.585, 2.569], [4.8, 1.948, 1.526], [4.589, 8.897, 2.911], [1.335, 4.704, 8.354], [9.713, 1.472, 6.722], [7.051, 6.001, 4.717], [6.682, 3.143, 3.617], [7.179, 8.856, 5.986], [1.605, 8.316, 3.316], [10.094, 6.811, 9.199], [9.936, 1.436, 0.191], [9.812, 7.395, 1.904], [3.516, 6.321, 3.388], [6.172, 10.312, 7.827], [3.315, 0.752, 7.299], [3.215, 10.364, 1.101], [2.008, 7.334, 8.838], [1.685, 4.813, 5.839], [5.595, 0.853, 10.055], [5.171, 9.041, 10.613], [6.18, 5.433, 7.298], [9.311, 3.404, 8.606], [1.638, 7.233, 0.749], [9.562, 4.592, 6.397], [0.459, 7.23, 6.895], [5.609, 0.52, 3.374], [8.295, 6.575, 7.01], [2.96, 2.384, 3.972], [1.973, 10.399, 4.951], [7.527, 7.313, 1.456], [3.438, 9.605, 8.825], [4.922, 2.072, 5.709], [7.506, 5.151, 9.418], [5.758, 5.54, 2.38], [9.767, 6.777, 4.416], [7.444, 2.765, 0.552], [10.12, 10.288, 4.792], [10.252, 5.205, 0.343], [8.999, 1.673, 2.906], [2.861, 7.485, 5.823], [3.329, 4.004, 2.13], [0.84, 2.77, 1.812], [3.806, 5.582, 7.792]], "Ti": [[4.349, 5.311, 1.279], [2.241, 6.253, 7.05], [8.01, 4.583, 7.649], [4.908, 2.431, 10.339], [4.584, 9.597, 7.358], [7.88, 3.09, 2.329], [3.163, 1.103, 5.494], [8.672, 2.195, 9.888], [1.086, 6.03, 9.853], [8.639, 8.954, 1.501], [3.364, 7.996, 4.149], [6.658, 7.17, 6.348], [2.02, 0.374, 8.701]]}}, "run_times": ["melt and quench on the learned potential PET-MAD-S 1.6 (with VASP's single points, to correct its pressure), 6 runs (98 to 103 atoms): 3,355 to 3,997 s each on 4 vCPUs (Intel Xeon).", "r²SCAN+rVV10 relaxation in VASP, 6 runs (98 to 103 atoms): 530 to 2,809 s each on 16 vCPUs (AMD EPYC).", "r²SCAN response to a field in VASP, 4 runs (98 to 103 atoms): 1,004 to 3,064 s each on 16 vCPUs (AMD EPYC, Intel Xeon).", "r²SCAN+rVV10 force constants in VASP, 4 runs (98 to 103 atoms): 624 to 1,112 s each on 16 vCPUs (AMD EPYC).", "r²SCAN+rVV10 elastic constants in VASP, 6 runs (98 to 103 atoms): 994 to 2,118 s each on 16 vCPUs (AMD EPYC).", "HSE06 levels in VASP, 4 runs (98 to 103 atoms): 188 to 284 s each on 16 vCPUs (AMD EPYC).", "r²SCAN optical spectrum in VASP, 4 runs (98 to 103 atoms): 661 to 1,071 s each on 16 vCPUs (AMD EPYC, Intel Xeon)."]}